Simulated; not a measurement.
{"formula": "Ag2Cr2O7", "space_group": "P-1", "property": "dielectric response", "method": {"name": "r²SCAN perturbation theory, at 0 K", "program": "dft", "known_error": "In our tests against measurements, in r²SCAN, electronic permittivities over 5, in transition metals' compounds, were typically 16% too high (12 crystals), and static ones under 20 in those compounds were 13% off (10, mostly measured at room temperature)."}, "notes": ["In our tests on crystals that have gaps under 1.5 eV and no Pb or Bi, the electronic permittivity was up to 40% off.", "The indices and the reflectance, at normal incidence, hold well below the gap and above the vibrations, and the polarisability is by Clausius and Mossotti's relation. A single permittivity is a mean over directions, and the single index and the reflectance follow from the mean electronic permittivity. The principal indices are listed lowest first, and the birefringence is their spread.", "Tensors have x along a and y in the plane of a and b, and a Born tensor is that of the atom at its site's listed position, with a row for each direction of the field. An element's sites are numbered in the structure's order.", "The listed frequencies are harmonic, at Γ and transverse, with each degenerate set given once. Stability away from Γ wasn't calculated.", "The remaining notes are on the crystal's structure and ground state.", "The gap in r²SCAN is typically 20 to 30% too narrow, by our tests."], "caution": "Some of these results are doubtful; see the notes after them.", "structure": {"cell": {"a": 6.529, "b": 6.843, "c": 7.091, "alpha": 91.83, "beta": 112.16, "gamma": 94.39}, "sites": [["Ag", "2i", 0.2327, 0.1306, 0.4544], ["Ag", "2i", 0.2549, 0.6505, 0.181], ["Cr", "2i", 0.2555, 0.1594, 0.9809], ["Cr", "2i", 0.3, 0.6559, 0.6852], ["O", "2i", 0.0463, 0.6394, 0.6637], ["O", "2i", 0.1278, 0.3508, -0.0031], ["O", "2i", 0.1666, 0.0674, 0.7485], ["O", "2i", 0.231, 0.0016, 0.1398], ["O", "2i", 0.343, 0.7955, 0.5174], ["O", "2i", 0.3882, 0.4424, 0.6659], ["O", "2i", 0.4609, 0.7566, 0.9358]], "relaxed_in": "r²SCAN", "starting_structure": "a measured one from the Crystallography Open Database"}, "values": {"static_permittivity": 10.1, "electronic_permittivity": 5.91, "ionic_permittivity": 4.19, "refractive_index": 2.43, "principal_refractive_indices": [2.262, 2.449, 2.57], "birefringence": 0.308, "reflectance_below_the_gap": 0.174, "electronic_polarisability_Å3_per_formula_unit": 21.6, "static_permittivity_tensor": [[10.8, 0.78, 0.6], [0.78, 9.37, -0.35], [0.6, -0.35, 10.1]], "electronic_permittivity_tensor": [[5.64, -0.68, 0.16], [-0.68, 6.0, -0.14], [0.16, -0.14, 6.08]], "born_charges_e": [{"site": "Ag1", "mean": 1.19, "tensor": [[1.19, -0.22, 0.04], [0.09, 1.28, 0.1], [0.06, 0.1, 1.11]]}, {"site": "Ag2", "mean": 1.13, "tensor": [[1.19, 0.21, -0.13], [-0.05, 1.06, -0.23], [-0.11, -0.15, 1.16]]}, {"site": "Cr1", "mean": 3.59, "tensor": [[3.56, 0.16, -0.16], [0.32, 3.64, -0.33], [1.09, -0.03, 3.58]]}, {"site": "Cr2", "mean": 3.41, "tensor": [[3.24, 0.6, 0.81], [0.15, 3.22, 0.16], [0.12, 0, 3.77]]}, {"site": "O1", "mean": -1.26, "tensor": [[-2.83, -0.17, -0.21], [-0.11, -0.39, -0.27], [-0.16, -0.19, -0.56]]}, {"site": "O2", "mean": -1.18, "tensor": [[-1.4, 0.72, 0.03], [1.07, -1.8, 0.12], [-0.16, 0.05, -0.34]]}, {"site": "O3", "mean": -1.23, "tensor": [[-0.63, 0.26, 0.58], [0.02, -0.74, -0.89], [-0.02, -0.87, -2.32]]}, {"site": "O4", "mean": -1.4, "tensor": [[-0.81, -0.45, 0.24], [-0.7, -1.89, 1.42], [0.22, 1.13, -1.49]]}, {"site": "O5", "mean": -1.34, "tensor": [[-0.77, -0.44, 0.5], [-0.63, -1.57, 0.8], [0.64, 0.79, -1.68]]}, {"site": "O6", "mean": -1.03, "tensor": [[-0.53, 0.28, -0.17], [0.55, -1.91, -0.25], [-0.09, 0.17, -0.66]]}, {"site": "O7", "mean": -1.89, "tensor": [[-2.2, -0.94, -1.54], [-0.7, -0.9, -0.62], [-1.61, -1.01, -2.57]]}], "infrared_active_frequencies_cm-1": [46, 55, 76, 78, 89, 110, 123, 133, 153, 167, 193, 195, 235, 248, 271, 337, 350, 356, 366, 383, 384, 392, 583, 735, 872, 890, 901, 918, 948, 972], "permittivity_that_each_adds": [0.21, 1.12, 0.85, 0.16, 0.2, 0.27, 0.13, 0.1, 0.06, 0.01, 0.03, 0.01, 0.0, 0.0, 0.02, 0.04, 0.02, 0.01, 0.07, 0.01, 0.0, 0.01, 0.02, 0.35, 0.06, 0.07, 0.15, 0.03, 0.09, 0.08], "other_optical_frequencies_cm-1": [48, 53, 58, 66, 79, 85, 94, 110, 113, 117, 150, 162, 164, 198, 214, 240, 259, 265, 346, 353, 364, 371, 380, 393, 400, 594, 744, 872, 891, 906, 927, 956, 979], "highest_polar_longitudinal_frequency_cm-1": 998}, "ground_state": {"method": "r²SCAN", "program": "dft", "energy_above_hull_meV_per_atom": 0, "magnetic_order": "none"}, "notes_on_the_results": {"notes": ["The k-mesh may be coarse for the vibrations. It wasn't refined further, since a small error in their forces would change the static permittivity by under 4%.", "The least direct gap is only 1.50 eV in r²SCAN, whose gaps are usually too narrow, so the electronic permittivity and the figures that grow with it may be too large. In our tests r²SCAN's ε∞ was 7% above measurement in GaAs, but 29% in Cu₂O, whose band edge has d states.", "Of the 4.19 that the ions add to the mean permittivity, 1.12 comes from the vibration at 55 cm⁻¹ (kinetic energy 70% Ag, 17% O and 13% Cr), 0.85 from that at 76 cm⁻¹ (52% O, 28% Ag and 20% Cr) and 0.35 from that at 735 cm⁻¹ (81% O and 19% Cr). The lowest vibration that adds 0.1 or more is at 46 cm⁻¹ (92% Ag), and adds 0.21. The polar vibrations' mean frequency, weighted by what each adds and taken over inverse squares, is 77 cm⁻¹.", "The lowest optical vibration's kinetic energy is 92% Ag, and the highest one's 69% O and 31% Cr.", "The structure's symmetry forbids piezoelectricity."]}, "run_times": {"this_property": ["r²SCAN DFPT Γ-point phonons, permittivity and Born charges with their ground state (22 atoms, 80 k-points, further k-points of its own for the field's response): 2.4 min on 16 vCPUs (AMD EPYC)."]}}